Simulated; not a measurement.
{"formula": "KCl", "space_group": "Fm-3m", "property": "the elastic constants, and the bulk, shear and Young's moduli", "method": {"name": "small strains, starting from the crystal as relaxed in revPBE+D3", "program": "our DFT code", "run_in": "revPBE+D3", "as_run": ["Our DFT code strained the relaxed crystal, in revPBE+D3."], "in_general": "The cell is strained slightly along each independent direction, its atoms are relaxed, and the elastic constants are read from the stresses, in the ground state's own method and magnetic order. The moduli are Hill's means for a dense polycrystal at 0 K. They say how a perfect crystal gives at first, and nothing of when it yields or breaks. Our DFT code, VASP or ABINIT gives the forces and stresses, and our own scripts fit the constants to them. Outside our DFT code they also relax the atoms, and they correct VASP's stress for its cutoff."}, "notes": ["Our DFT code strained the relaxed crystal, in revPBE+D3."], "caution": "Some of these results are doubtful; see the notes after them.", "values": {"bulk_modulus_in_GPa": 17, "shear_modulus_in_GPa": 9, "Young's_modulus_in_GPa": 23}, "structure": {"cell": {"a": 6.323}, "sites": [["K", "4a", 0, 0, 0], ["Cl", "4b", 0.5, 0.5, 0.5]], "relaxed_in": "revPBE+D3", "starting_structure": "a measured one from the Crystallography Open Database"}, "notes_on_the_results": {"notes": ["Elastic constants in GPa (atoms relaxed under strains of about 1%): C₁₁ = 42.1, C₁₂ = 4.0, C₄₄ = 5.4.", "A polycrystal, by Hill's mean: bulk modulus 16.7 GPa, shear modulus 9.2 GPa, Young's modulus 23.3 GPa, Poisson's ratio 0.27. The crystal is so anisotropic that the mean is only a rough guide, since Reuss's and Voigt's bounds put the shear modulus between 7.6 and 10.9 GPa."]}, "run_times": {"this_calculation": ["Our DFT code, revPBE+D3 relaxation in a fixed cell for the elastic constants, 2 runs (2 atoms, 7×7×7 k-mesh, 1 step): 3 s each on 4 vCPUs (Intel Xeon)."]}}